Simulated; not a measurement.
{"material": "amorphous SiO₂/largely crystalline HfO₂ with an oxide layer of 50% Sm and 50% V", "family": "dipole layers between amorphous silica and largely crystalline hafnia", "design": {"dopant": "Sm", "codopant": "V", "share": 50}, "added_cations_1e14_per_cm2": {"Sm": 3.63, "V": 3.63}, "method": "Learned potentials made this structure. NEP89 quenched the two films, and PET-MAD relaxed them, and then, with every mass set to 25 u, melted the middle of the stack at 5000 K, held it at 3200 K for 4.5 ps, cooled it to 1400 K in 9 ps and then to 100 K, and relaxed it. r²SCAN in our DFT code at 500 eV (PAW, Γ point, dipole correction) then relaxed it for up to 12 steps, towards 0.12 eV/Å. Atoms tagged 0 stayed where the potentials put them, and those tagged 2 moved as one body. The undoped stacks' and crystalline oxides' values were calculated beforehand in our DFT code, with the same PAW files. A threshold shift is the vacuum step of a blank, which is the same stack with a layer of HfO₂, less this stack's. The learned potential is poor for open 4f shells, so it melted Y in place of Sm, and only the DFT relaxation tells the two apart. There Sm is trivalent, with its 4f electrons held in the core, so their levels are left out of the gap.", "check_against_measurements": "This method missed its check: for six elements, differences between mean shifts were 0.32 V off, where 0.25 was allowed and predicting no change gives 0.44. That supports a large change's direction, and not its size. The other quantities are unchecked. No measured shift was compared for Sm. No measured shift was compared for V.", "limits": "There is no silicon channel, gate metal or fixed charge, and the layer was put at the interface by hand. The potentials have no explicit long-range electrostatics. PET-MAD's energies favour large dipoles more than r²SCAN's do, so it probably exaggerates differences between layers. The slab's free faces can set its gap. The melt's height is fixed by an assumed volume for each oxide, which the added thickness mostly repeats.", "note": "This is one small glass. Its step scatters from glass to glass by 0.6 to 1.2 V, depending on the layer, so only the mean of many is a prediction. A state's shares are as our DFT code divides it among the atoms, and another division would give other shares.", "caution": "Some of these results are doubtful; see the notes after them.", "zero_of_the_shifts": "The blank only adds HfO₂ to HfO₂, which should shift nothing, yet its vacuum step lies 0.26 ± 0.05 V from that of the stack with no layer, for an unknown cause. So the zero of these shifts is unsure by about that much, and those from the blank were mostly more negative than the measured ones. This layer's mean shift is negative from the blank and positive from the stack with no layer, so the calculation doesn't show which way it moves a threshold.", "threshold_shift_of_all_cells_V": {"mean": -0.241, "standard_error": 0.066, "cells": 127, "mean_from_the_stack_with_no_layer": 0.026}, "r2SCAN": {"vacuum_step_hafnia_less_silica_eV": -0.826, "slab_gap_eV": 2.91, "highest_filled_state_shares": {"O": 0.95, "Si": 0.0, "Hf": 0.05, "V": 0.0, "Sm": 0.0}, "lowest_empty_state_shares": {"O": 0.28, "Si": 0.01, "Hf": 0.03, "V": 0.67, "Sm": 0.0}, "threshold_shift_V": -0.201, "largest_force_left_eV_per_angstrom": 0.689, "dopants": {"Sm": {"effective_coordination_number": 5.42, "oxygen_bond_angstrom": 2.341, "share_of_its_oxygens_on_Si": 0.22, "share_of_its_oxygens_on_Hf": 0.5}, "V": {"effective_coordination_number": 3.9, "oxygen_bond_angstrom": 1.711, "share_of_its_oxygens_on_Si": 0.19, "share_of_its_oxygens_on_Hf": 0.5}}, "Si_O_Si_bridges": 44, "oxygens_on_one_Si": 8, "O_O_bonds": 0}, "structure_from_the_learned_potentials": {"cell_angstrom": [10.5, 10.5, 30.0], "elements": "O Si O Si O O O O O O Si O Si O O O O Si O Si O O O Si O O Si O O O O Si Si Si O O Si O Si O O O O O O O Si Si Si O Si O Si Si O Si O O O O Si O Si Si O O O O O O Si O O Hf O O O O O O O Hf O O Hf O O Hf Hf Hf Hf O O O O O Hf O O O O O Hf O Hf Hf Hf O Hf O Hf Hf O O O Hf O Hf Hf O O O O Hf O O O O O O Hf O O Hf O O Hf O O Hf Hf O O O O O O V O O V O Sm V Sm O O O Sm O O O Sm O V O O O", "tags": "100011000101101101011011100110011111000111001110001001111000010000000100112112122211122211122211212112212121122112112112212212222112221121122211111111111111111111111111", "positions_angstrom": [[1.549, 3.609, 10.09], [8.499, 0.38, 6.671], [6.005, 5.307, 8.263], [9.253, 5.872, 7.206], [6.745, 2.115, 12.508], [6.912, 3.561, 10.205], [2.183, 1.842, 8.452], [8.112, 10.235, 8.114], [0.698, 2.908, 6.532], [6.102, 9.074, 9.614], [9.8, 2.844, 7.379], [9.82, 6.068, 10.908], [1.03, 2.157, 9.531], [5.594, 0.103, 7.645], [1.869, 4.158, 14.451], [8.989, 2.202, 11.308], [1.512, 9.627, 8.12], [6.531, 8.291, 10.962], [10.091, 1.973, 8.715], [8.996, 7.147, 10.026], [4.312, 3.953, 9.981], [7.318, 10.379, 5.659], [6.866, 1.018, 9.992], [2.934, 4.065, 10.85], [5.22, 0.891, 14.14], [7.854, 5.862, 6.374], [1.434, 7.113, 6.357], [9.754, 10.476, 12.455], [2.602, 8.148, 10.132], [1.994, 0.681, 6.091], [9.397, 4.352, 7.745], [9.021, 9.158, 11.948], [10.271, 1.434, 11.96], [2.058, 2.83, 13.583], [7.466, 7.054, 10.484], [5.42, 7.629, 11.853], [5.011, 2.874, 6.456], [5.503, 6.865, 6.156], [4.252, 7.87, 6.164], [7.425, 9.356, 11.853], [3.292, 7.778, 12.724], [0.872, 1.163, 10.786], [9.069, 6.907, 8.47], [4.816, 9.271, 5.448], [9.569, 8.619, 10.502], [2.782, 5.659, 11.118], [6.578, 1.843, 14.12], [2.5, 8.381, 8.512], [2.096, 2.129, 6.847], [8.59, 2.023, 6.649], [2.507, 7.193, 11.449], [5.71, 4.23, 5.875], [5.738, 3.947, 9.14], [10.08, 6.484, 12.454], [1.127, 6.52, 15.509], [7.371, 2.196, 11.013], [9.177, 7.832, 12.96], [1.685, 7.072, 7.976], [0.053, 6.23, 6.238], [9.991, 10.393, 6.365], [1.025, 9.971, 6.59], [4.814, 4.46, 17.186], [6.66, 10.376, 8.827], [6.28, 5.552, 6.662], [3.852, 8.416, 7.631], [5.303, 1.534, 5.574], [3.381, 3.003, 6.422], [5.571, 2.79, 8.001], [1.128, 8.597, 5.762], [0.565, 2.252, 13.12], [5.718, 0.02, 6.022], [2.946, 6.941, 5.671], [5.936, 8.631, 14.356], [9.808, 6.661, 20.411], [6.402, 9.283, 22.732], [6.175, 6.179, 13.992], [8.512, 7.829, 19.398], [6.4, 4.037, 22.734], [8.294, 3.136, 17.265], [8.153, 3.71, 24.544], [8.152, 8.962, 24.545], [4.65, 5.151, 23.027], [3.198, 8.431, 19.263], [1.198, 0.377, 20.84], [9.724, 1.162, 20.437], [9.901, 9.285, 22.729], [1.159, 1.268, 24.492], [8.151, 10.4, 23.019], [1.114, 4.289, 18.934], [3.08, 1.483, 20.484], [4.708, 9.808, 18.715], [9.904, 1.31, 22.538], [4.653, 1.268, 24.491], [2.898, 4.038, 22.734], [10.37, 0.935, 16.144], [10.0, 0.048, 18.798], [4.652, 10.398, 23.02], [4.69, 0.1, 20.692], [1.149, 3.708, 24.552], [1.168, 5.436, 20.815], [9.894, 5.443, 18.789], [6.401, 6.561, 22.542], [2.901, 7.814, 24.124], [8.171, 2.554, 20.655], [2.901, 2.562, 24.119], [4.563, 4.173, 19.273], [9.902, 2.564, 24.12], [8.353, 5.289, 20.897], [2.043, 7.845, 14.372], [1.147, 8.962, 24.546], [1.151, 5.149, 23.027], [1.314, 9.569, 19.042], [3.234, 9.537, 14.694], [2.904, 1.315, 22.532], [0.66, 9.323, 14.412], [2.806, 6.763, 20.329], [4.647, 3.708, 24.548], [8.35, 4.025, 19.304], [6.796, 4.287, 16.555], [9.904, 4.034, 22.733], [8.144, 1.272, 24.489], [4.736, 2.638, 20.719], [1.157, 6.521, 24.496], [1.15, 10.401, 23.019], [7.003, 5.612, 18.433], [2.906, 6.564, 22.54], [2.9, 9.289, 22.737], [9.901, 6.56, 22.542], [8.153, 6.52, 24.497], [9.814, 5.354, 13.481], [6.466, 1.514, 20.384], [6.4, 1.311, 22.533], [4.652, 8.958, 24.545], [6.402, 7.812, 24.124], [2.746, 3.121, 19.369], [10.266, 2.892, 19.452], [9.902, 7.817, 24.121], [4.422, 5.508, 20.744], [6.919, 7.97, 17.038], [6.399, 2.563, 24.117], [8.153, 5.15, 23.024], [4.652, 6.518, 24.502], [3.794, 6.886, 14.977], [6.449, 0.448, 18.625], [8.174, 5.567, 15.859], [1.084, 7.194, 12.398], [2.959, 3.187, 12.236], [5.099, 7.388, 13.672], [6.394, 3.262, 19.031], [0.903, 7.952, 20.204], [0.103, 9.804, 15.946], [5.737, 8.113, 19.35], [7.794, 7.55, 15.037], [7.058, 7.371, 18.584], [2.949, 5.204, 16.196], [1.246, 9.121, 17.086], [7.685, 1.028, 14.935], [2.804, 5.637, 18.647], [8.239, 0.808, 16.972], [9.004, 9.208, 16.133], [8.074, 0.108, 20.937], [2.748, 1.735, 14.607], [10.277, 4.737, 15.476], [2.897, 0.389, 18.824], [3.9, 0.469, 15.15], [4.436, 0.168, 16.747], [6.321, 3.22, 14.958], [1.201, 4.11, 17.014]]}, "structure_after_r2SCAN": {"cell_angstrom": [10.5, 10.5, 30.0], "elements": "O Si O Si O O O O O O Si O Si O O O O Si O Si O O O Si O O Si O O O O Si Si Si O O Si O Si O O O O O O O Si Si Si O Si O Si Si O Si O O O O Si O Si Si O O O O O O Si O O Hf O O O O O O O Hf O O Hf O O Hf Hf Hf Hf O O O O O Hf O O O O O Hf O Hf Hf Hf O Hf O Hf Hf O O O Hf O Hf Hf O O O O Hf O O O O O O Hf O O Hf O O Hf O O Hf Hf O O O O O O V O O V O Sm V Sm O O O Sm O O O Sm O V O O O", "tags": "100011000101101101011011100110011111000111001110001001111000010000000100112112122211122211122211212112212121122112112112212212222112221121122211111111111111111111111111", "positions_angstrom": [[1.53, 3.648, 10.026], [8.499, 0.38, 6.671], [6.005, 5.307, 8.263], [9.253, 5.872, 7.206], [6.794, 2.354, 12.42], [6.972, 3.622, 10.124], [2.183, 1.842, 8.452], [8.112, 10.235, 8.114], [0.698, 2.908, 6.532], [6.066, 9.104, 9.638], [9.8, 2.844, 7.379], [9.829, 6.118, 10.916], [1.031, 2.174, 9.514], [5.594, 0.103, 7.645], [1.724, 4.288, 14.322], [9.02, 2.276, 11.206], [1.512, 9.627, 8.12], [6.544, 8.323, 10.978], [10.091, 1.973, 8.715], [9.013, 7.179, 10.02], [4.319, 3.966, 9.971], [7.318, 10.379, 5.659], [6.874, 1.058, 9.966], [2.914, 4.106, 10.782], [5.284, 1.188, 14.024], [7.854, 5.862, 6.374], [1.434, 7.113, 6.357], [9.705, 10.571, 12.386], [2.634, 8.194, 10.118], [1.994, 0.681, 6.091], [9.397, 4.352, 7.745], [9.038, 9.227, 11.876], [10.265, 1.499, 11.896], [1.999, 2.962, 13.491], [7.48, 7.106, 10.464], [5.512, 7.622, 11.937], [5.011, 2.874, 6.456], [5.503, 6.865, 6.156], [4.252, 7.87, 6.164], [7.446, 9.414, 11.809], [3.336, 7.753, 12.664], [0.91, 1.193, 10.779], [9.069, 6.907, 8.47], [4.816, 9.271, 5.448], [9.582, 8.669, 10.443], [2.739, 5.693, 11.031], [6.632, 2.134, 14.03], [2.5, 8.381, 8.512], [2.096, 2.129, 6.847], [8.59, 2.023, 6.649], [2.507, 7.217, 11.411], [5.71, 4.23, 5.875], [5.738, 3.947, 9.14], [10.104, 6.548, 12.462], [1.083, 6.898, 15.233], [7.406, 2.268, 10.934], [9.247, 7.946, 12.929], [1.685, 7.072, 7.976], [0.053, 6.23, 6.238], [9.991, 10.393, 6.365], [1.025, 9.971, 6.59], [4.714, 4.953, 17.029], [6.66, 10.376, 8.827], [6.28, 5.552, 6.662], [3.852, 8.416, 7.631], [5.303, 1.534, 5.574], [3.381, 3.003, 6.422], [5.571, 2.79, 8.001], [1.128, 8.597, 5.762], [0.512, 2.364, 13.05], [5.718, 0.02, 6.022], [2.946, 6.941, 5.671], [6.058, 8.852, 14.274], [9.75, 7.37, 20.262], [6.333, 10.014, 22.557], [6.047, 6.334, 14.283], [8.386, 8.548, 19.365], [6.33, 4.767, 22.558], [8.303, 3.487, 17.137], [8.083, 4.441, 24.369], [8.082, 9.692, 24.37], [4.58, 5.881, 22.852], [3.104, 9.14, 19.194], [1.138, 1.083, 20.651], [9.663, 1.872, 20.268], [9.831, 10.015, 22.554], [1.089, 1.998, 24.317], [8.081, 11.13, 22.844], [1.043, 5.008, 18.812], [3.034, 2.185, 20.313], [4.615, 10.434, 18.584], [9.834, 2.04, 22.362], [4.583, 1.998, 24.316], [2.829, 4.768, 22.559], [10.359, 1.574, 15.864], [9.945, 0.731, 18.619], [4.583, 11.128, 22.844], [4.625, 0.806, 20.571], [1.08, 4.438, 24.377], [1.1, 6.156, 20.673], [9.827, 6.157, 18.654], [6.332, 7.291, 22.367], [2.831, 8.544, 23.948], [8.081, 3.254, 20.474], [2.831, 3.292, 23.944], [4.489, 4.871, 19.096], [9.832, 3.294, 23.945], [8.278, 5.978, 20.726], [2.008, 8.192, 14.209], [1.077, 9.692, 24.371], [1.082, 5.879, 22.851], [1.276, 10.278, 18.883], [3.408, 9.829, 14.283], [2.834, 2.045, 22.356], [0.864, 9.901, 14.2], [2.74, 7.438, 20.168], [4.577, 4.439, 24.372], [8.314, 4.728, 19.154], [6.678, 4.587, 16.486], [9.835, 4.764, 22.558], [8.075, 2.002, 24.314], [4.71, 3.345, 20.486], [1.088, 7.251, 24.32], [1.08, 11.131, 22.843], [6.926, 6.318, 18.264], [2.836, 7.294, 22.364], [2.83, 10.019, 22.562], [9.831, 7.29, 22.367], [8.084, 7.25, 24.322], [9.759, 5.428, 13.473], [6.404, 2.186, 20.209], [6.33, 2.041, 22.358], [4.583, 9.688, 24.37], [6.333, 8.542, 23.949], [2.661, 3.828, 19.249], [10.223, 3.629, 19.402], [9.832, 8.547, 23.946], [4.357, 6.214, 20.575], [7.086, 8.771, 16.946], [6.33, 3.293, 23.942], [8.084, 5.88, 22.849], [4.582, 7.248, 24.326], [3.749, 7.401, 15.033], [6.322, 1.096, 18.479], [8.165, 5.76, 15.849], [1.08, 7.316, 12.314], [2.939, 3.256, 12.176], [5.111, 7.6, 13.758], [6.364, 3.965, 18.745], [0.803, 8.654, 19.985], [0.233, 10.442, 15.686], [5.614, 8.722, 19.152], [7.968, 7.797, 15.049], [7.008, 8.047, 18.466], [2.782, 5.544, 15.94], [1.354, 9.888, 16.901], [7.793, 1.365, 14.787], [2.73, 6.298, 18.489], [8.186, 1.049, 16.952], [9.248, 9.653, 15.94], [8.01, 0.816, 20.744], [2.708, 1.926, 14.546], [9.976, 4.295, 15.381], [2.866, 1.103, 18.644], [3.941, 0.71, 14.95], [4.383, 0.371, 16.576], [6.299, 3.486, 14.88], [1.008, 4.584, 16.93]]}, "notes_on_the_results": {"known_limit": "Where our DFT code holds a lanthanide's 4f shell in the core, it uses pslibrary's PAW files with an added f projector. That projector was set by agreement with VASP, so a repeat in VASP isn't wholly independent. "}, "run_times": ["melt and quench of 2 cells with the learned potential PET-MAD, 64 runs (168 atoms): 2,203 to 5,305 s each on 4 vCPUs (AMD EPYC, Intel Xeon).", "r²SCAN relaxation in our DFT code, 128 runs (168 atoms): 153 to 782 s each on 16 vCPUs (AMD EPYC, Intel Xeon).", "HSE06 single point in our DFT code, 4 runs (168 atoms): 536 to 917 s each on 16 vCPUs (AMD EPYC)."]}